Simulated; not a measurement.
{"formula": "LaAl2", "space_group": "Fd-3m", "property": "relaxed structure and ground state", "method": {"name": "LAK", "program": "VASP 6.6.1", "in_general": "The crystal is relaxed with density functional theory in VASP, a plane-wave PAW code, using LAK, a meta-GGA functional, with spin. DFT starts from a learned potential's guess (PET-MAD or PET-OMat) where that lies near the starting structure, and from the starting structure too where the guess goes far. A few collinear magnetic orders are tried wherever a moment survives, and the relaxation keeps the starting symmetry unless such an order lowers it. All this is at 0 K, for perfectly ordered crystals, without zero-point energy, spin–orbit coupling, a Hubbard U or long-range dispersion forces. VASP gives the energies, forces and stresses, and our own optimiser moves the atoms and the cell, with the stress corrected for the finite cutoff."}, "structure": {"origin_choice": 2, "cell": {"a": 8.193}, "sites": [["La", "8a", 0.125, 0.125, 0.125], ["Al", "16d", 0.5, 0.5, 0.5]], "relaxed_in": "LAK", "starting_structure": "a calculated one from the Materials Project", "before_relaxation": {"space_group": "Fd-3m", "origin_choice": 2, "cell": {"a": 8.129}, "sites": [["La", "8a", 0.125, 0.125, 0.125], ["Al", "16d", 0.5, 0.5, 0.5]]}}, "values": {"volume_Å3_per_atom": 22.91, "density_g_per_cm3": 4.66, "formation_energy_eV_per_atom": -0.513, "band_gap_eV": 0.0, "magnetic_order": "none"}, "notes_on_the_results": {"notes": ["Relaxed LaAl₂: space group Fd-3m, 6 atoms in the primitive cell, 22.91 Å³ per atom, 4.66 g/cm³", "Neighbours: La has 12 Al at 3.40 Å and 4 La at 3.55 Å. Al has 6 Al at 2.90 Å and 6 La at 3.40 Å [icosahedron].", "Formation energy: −0.513 eV per atom, from double hcp La (space group P6_3/mmc, antiferromagnetic in LAK, unlike the real metal) and fcc Al (space group Fm-3m).", "Magnetism: no moments. No lower state came from starting with parallel spins.", "Band gap (LAK): none, so it is a metal. The density of states at the Fermi level, averaged over about 0.1 eV, is 0.64 per eV per atom."]}, "run_times": {"this_calculation": ["VASP, LAK single point, 4 runs (6 atoms): from 59 s (6×6×6 k-mesh, light settings) to 1.8 min (7×7×7 k-mesh) on 4 vCPUs (AMD EPYC), summing to 5.5 min.", "The learned potential PET-OMat, finite-difference Hessian to precondition DFT's relaxation (6 atoms): 8 s on 4 vCPUs (Intel Xeon).", "VASP, LAK relaxation (6 atoms, 5×5×5 k-mesh, 3 steps): 2.8 min on 4 vCPUs (AMD EPYC).", "VASP, LAK single point with band energies (6 atoms, 7×7×7 k-mesh, bands at 47 k-points): 3.9 min on 4 vCPUs (AMD EPYC).", "Together these used 50 vCPU-minutes."]}}